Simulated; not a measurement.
{"formula": "Nb3S5", "space_group": "P1", "property": "surface energy and work function", "of": {"face": "(1 -1 3)", "terminations": ["S (out of 5 S), with 5 Nb at 1.72 Å beneath it as cut", "4 S (out of 5 S), with NbS5 at 0.31 Å beneath it as cut"]}, "method": {"name": "r²SCAN on a slab", "program": "dft", "known_error": "In our r²SCAN tests, work functions were 0.2 eV too low on average and up to 0.7 (37 faces of 16 crystals), and five elements' mean surface energies within 21% of measurement; compounds' are untested."}, "notes": ["Those differ slightly, which adds to the error of any difference between the runs, and can by itself fail a check.", "The surface stress is rough: in our test on one face of a metal, it went from 0.8 to 1.9 N/m with the mesh and the thickness.", "The cut shares one plane's atoms unevenly between the two sides, and a face that ends in a whole plane can have very different values.", "The cut breaks 12.3 Nb–S (2.38 to 2.56 Å) and 10.0 Nb–Nb (3.23 to 3.40 Å) bonds per nm², for the two new faces together.", "The slab's two sides differ, so its energy and stress are their means, and any pair of numbers is in the order of the terminations.", "The slab is bare and stoichiometric. A learned potential (PET-OMat) chose its cut and starting positions, from which r²SCAN relaxed it, with its middle held. A reconstruction may have been missed, and no other thickness was tried."], "caution": "Some of these results are doubtful; see the notes after them.", "values": {"mean_surface_energy_J_per_m2": 1.02, "work_function_eV": [4.96, 4.89], "mean_tensile_surface_stress_averaged_over_directions_N_per_m": 1.0, "outer_atoms_move_out_from_slab_middle_A": [{"S": -0.09}, {"S": {"least": 0.04, "greatest": 0.8}}]}, "structure": {"cell": {"a": 5.837, "b": 7.149, "c": 7.919, "alpha": 108, "beta": 97.22, "gamma": 105.69}, "sites": [["Nb", "1a", 0, 0, 0], ["Nb", "1a", 0.0749, 0.3158, 0.7797], ["Nb", "1a", 0.198, 0.3944, 0.4002], ["Nb", "1a", 0.4052, 0.7924, 0.7971], ["Nb", "1a", 0.5998, 0.1948, 0.1931], ["Nb", "1a", 0.8027, 0.5901, 0.5963], ["S", "1a", 0.0358, 0.6514, 0.9101], ["S", "1a", 0.1035, 0.9506, 0.6919], ["S", "1a", 0.2344, 0.0426, 0.2971], ["S", "1a", 0.3026, 0.3556, 0.0934], ["S", "1a", 0.4515, 0.4376, 0.7014], ["S", "1a", 0.5008, 0.7468, 0.4949], ["S", "1a", 0.6345, 0.8435, 0.0995], ["S", "1a", 0.7029, 0.1535, 0.8904], ["S", "1a", 0.8197, 0.224, 0.4875], ["S", "1a", 0.9032, 0.5509, 0.2964]], "relaxed_in": "r²SCAN", "starting_structure": "a calculated one from the Materials Project", "slab": {"atoms": 80, "thickness_A": 11.3, "surface_cell": {"a": 7.91, "b": 16.84, "gamma": 102.6}}}, "ground_state": {"method": "r²SCAN", "program": "dft", "energy_above_hull_meV_per_atom": 0, "magnetic_order": "none"}, "notes_on_the_results": {"notes": ["Relaxing forms new Nb–S bonds of 2.39 Å in place of severed ones.", "It moves S atoms by up to 2.5 Å, so the values are of a face that has rearranged, and may no longer end as it was cut.", "Another cut of this face gives 1.13 J/m², as the mean of its two sides.", "The remaining notes are on the crystal's structure and ground state.", "The ground state's bands, in r²SCAN, touch or overlap only slightly, and that functional can close a real gap."]}, "run_times": {"this_property": ["The learned potential PET-OMat, first guess at the structure, which DFT may not use (16 atoms): 11 s on 4 vCPUs (Intel Xeon).", "The learned potential PET-OMat, screening and relaxations of candidate slabs, 3 runs (at most 112 atoms): from 74 s (1 face) to 6.1 min (22 faces) on 16 vCPUs (AMD EPYC), summing to 8.7 min.", "r²SCAN relaxation in a fixed cell, 4 runs (cell with vacuum): from 71 s (32 atoms, 35 k-points, 6 steps) to 4.0 min (80 atoms, 15 k-points, 8 steps) on 16 vCPUs (AMD EPYC), summing to 10 min.", "r²SCAN single point, 8 runs: from 64 s (16 atoms, 770 k-points) to 2.9 min (80 atoms, 28 k-points, cell with vacuum) on 16 vCPUs (AMD EPYC), summing to 15 min.", "r²SCAN relaxation in a fixed cell, 2 runs (80 atoms, 12 k-points, cell with vacuum): 46 min (12 steps) and 59 min (15 steps) on 16 vCPUs (AMD EPYC).", "r²SCAN single point, 2 runs (80 atoms, 24 k-points, cell with vacuum): 9.8 to 10 min each on 16 vCPUs (AMD EPYC).", "Together these used 42 vCPU-hours.", "These runs were for 6 cuts of its faces together."]}}